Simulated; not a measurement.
{"film": "amorphous Al₃O₃N", "gas": "O₂", "method": "Plane-wave PAW DFT in VASP 6.6.1, at Γ, in fixed periodic cells with one neutral molecule or atom of the gas. The learned potential PET-MAD-S 1.6, with D3, proposed the sites and paths, and chose the optimiser's steps. It knows no spin, so it was shown N₂ in place of O₂. The search can therefore miss places where O₂ takes an electron from the film or reacts with it. Any structure here was then relaxed on r²SCAN+rVV10's own forces, with a cutoff of 400 eV and VASP's standard PAW datasets for most non-metals. Those settings also gave the vibrations, and leave multiple bonds such as N₂'s about 1% too long. Energies are single points at those structures, with more accurate datasets and a cutoff of 600 eV, in r²SCAN+rVV10, rev-vdW-DF2, PBE0-D3(BJ) and r²SCAN. The last lacks long-range dispersion, and any of them may prefer another site or path than the first's. O₂ is held in its triplet. Energies have no zero-point or thermal term, unless they say so.", "cells": "The film is modelled by 6 periodic cells, with no surface, which were chosen from 12 for a low energy and a wide gap. First the learned potential PET-MAD-S 1.6 quenched them from the melt at a median of about 60 K/ps, with springs to keep hot anions from pairing. r²SCAN, in an earlier build of our DFT code, then aged each by keeping whichever of over 100 local disturbances lowered it, and r²SCAN+rVV10 relaxed it to zero stress. This case tried 5 of them, with their atoms relaxed again in VASP.", "check_against_measurements": "This case has no verdict of its own. r²SCAN+rVV10's medians, with zero-point energy, were compared with measurements by marks that were set beforehand. For He, Ne, H₂, O₂, Ar and N₂ in plain, melt-quenched amorphous SiO₂ they're 0.07 eV from silica glass's heats of solution on average, and five bind too strongly. That passes the mark of 0.1 eV, but is 64% of their mean size, so it shows little more than that they're small. SiO₂ of ordinary density that was built by bond switching does the same.", "known_errors": "These are in r²SCAN+rVV10, with percentages of the values' mean size. A case's cells scatter by 0.12 eV (33%) on average, as a standard deviation, so a median of five is itself rough. In cells of 22 films, nearly all of light elements, eight k-points, relaxing at the final settings, or single points in a second code (our DFT code) each moved the value by at most 0.006 eV (under 2%) on average, as did eight copies of the cell with one molecule, in the learned potential. A harder search from another seed found a site more than 0.05 eV lower in 1 of 30 cells, by 0.38 eV (57% of that one).", "film_alone": {"atoms_in_a_cell": {"Al": 48, "N": 16, "O": 48}, "density_g_per_cm3": 3.17, "median_gap_at_Γ_eV": {"r²SCAN+rVV10": 3.64, "rev-vdW-DF2": 3.13, "PBE0-D3(BJ)": 5.35, "r²SCAN": 3.71}}, "definitions": "A cell's energy of solution is that of moving one molecule or atom from the vacuum to the lowest site found in that cell, and is negative where it binds. The gas has to stay whole, with no new covalent bond, though it may bind to a metal's ion, and H₂O, NH₃, HF and H₂ to any cation. The potential relaxed it from dozens of starts in each cell, and r²SCAN+rVV10 from the lowest few of those. A real film also has rare sites that cells so small lack, which could hold the first of a gas more tightly. The gas's vibrations are harmonic, with the film held. One whose force constant is negative or under 0.05 eV/Å² is listed as soft, and is raised to that wherever it's used. The film's strain energy is that of its atoms as they stand, with the gas taken away, minus the relaxed film's. Two of the film's atoms count as bonded up to 0.33 Å beyond their covalent radii's sum, but not a metal to a metal, Si or Ge, nor two cations that only share an edge. A bond is listed as broken or made only if their distance also changes by more than 0.5 Å.", "cells_with_a_value": 5, "doubts": ["Some of these results are doubtful; see the notes after them."], "free_gas_in_r²SCAN+rVV10": {"bonds_Å": [1.224], "wavenumbers_per_cm": [1640]}, "median_energy_of_solution_eV": {"r²SCAN+rVV10": 1.09, "rev-vdW-DF2": 1.22, "PBE0-D3(BJ)": 1.48, "r²SCAN": 1.42}, "methods_with_dispersion_agree": {"on_the_sign": true, "spread_eV": 0.39, "as_a_percent_of_r²SCAN+rVV10's": 36}, "r²SCAN+rVV10's_median_with_the_gas's_zero-point_energy_eV": 1.15, "by_cell": {"cell 1": {"energy_above_the_free_gas_eV": {"r²SCAN+rVV10": 1.09, "rev-vdW-DF2": 1.17, "PBE0-D3(BJ)": 1.48, "r²SCAN": 1.42}, "r²SCAN+rVV10": {"zero-point_energy_above_the_free_gas's_eV": 0.06, "gas's_wavenumbers_per_cm": [160, 170, 220, 310, 360, 1390], "gas's_bonds_Å": [1.25], "nearest_contacts_Å": "O···Al 2.16, O···O 2.33, O···O 2.43, O···O 2.52, O···Al 2.59, O···O 2.60", "gas's_Bader_charge": -0.32, "gas's_share_of_its_free_spin": 0.86, "from_its_centre_to_the_untouched_film's_nearest_atom_Å": 2.18, "film's_largest_move_Å": "O 0.34", "film's_strain_energy_eV": 0.39, "film's_bonds_changed": "none", "gas's_atoms_from_its_centre_Å": "O 0.59 -0.15 -0.14; O -0.59 0.15 0.14", "film's_atoms_within_4_Å_of_that_centre": "O -0.41 -1.28 1.97; Al 1.23 0.82 -1.97; O -0.53 1.09 -2.20; O 1.08 2.32 -0.80; Al -0.70 2.45 -1.05; O 1.09 -1.12 -2.31; Al 1.44 -1.70 1.77; O 0.07 1.35 2.53; O -1.80 -2.35 -0.39; Al -2.02 -1.81 1.31; N 2.53 -0.11 1.72; Al -1.32 0.13 2.92; O -2.71 -0.25 1.75; O 2.91 0.37 -1.39; N -1.44 2.87 0.66; O 1.15 -3.01 0.62; Al -1.93 0.20 -2.67; Al -0.37 -3.38 -0.23; Al 1.72 0.92 2.95; Al -0.11 3.00 1.92; Al 3.53 0.59 0.26; O -3.25 0.61 -1.62; Al 0.03 -2.28 -3.11"}}, "cell 2": {"energy_above_the_free_gas_eV": {"r²SCAN+rVV10": 1.76, "rev-vdW-DF2": 1.72, "PBE0-D3(BJ)": 2.24, "r²SCAN": 2.09}, "r²SCAN+rVV10": {"zero-point_energy_above_the_free_gas's_eV": 0.06, "gas's_wavenumbers_per_cm": [180, 210, 290, 350, 450, 1190], "gas's_bonds_Å": [1.293], "nearest_contacts_Å": "O···Al 1.98, O···O 2.14, O···O 2.36, O···Al 2.37, O···Al 2.41, O···O 2.49", "gas's_Bader_charge": -0.58, "gas's_share_of_its_free_spin": 0.73, "from_its_centre_to_the_untouched_film's_nearest_atom_Å": 1.72, "film's_largest_move_Å": "Al 0.68", "film's_strain_energy_eV": 0.89, "part_of_that_which_stays_once_the_film_is_relaxed_without_the_gas_eV": 0.06, "film's_bonds_changed": {"broken": {"Al–O": 1}, "made": {"Al–O": 2}}, "gas's_atoms_from_its_centre_Å": "O 0.51 0.24 -0.32; O -0.51 -0.24 0.32", "film's_atoms_within_4_Å_of_that_centre": "Al -0.17 0.27 2.20; O -0.46 -0.07 -2.20; Al -2.03 0.28 -1.47; O 0.52 -1.44 2.08; N 0.05 2.07 1.54; O -2.26 1.45 -0.18; Al 1.19 -0.63 -2.41; O 2.63 -1.02 0.71; O 1.34 -2.18 -1.53; Al 1.61 2.57 0.70; Al -1.20 2.91 0.29; O -3.02 -0.87 -0.52; Al -0.28 -2.89 1.45; O 1.15 2.88 -0.95; N 2.75 0.41 -2.01; N -1.20 -3.26 -0.17; Al 3.52 0.18 -0.23; O -1.74 0.48 3.03; O -1.99 -2.10 2.04; Al 2.33 -0.93 2.56; O 1.34 0.41 3.30; Al -2.72 -2.37 0.44; Al 2.52 -2.68 0.03; O 3.20 1.76 0.49; Al -0.08 -3.33 -1.63; O -1.28 3.19 -1.51; Al 2.35 2.25 -2.09; O 1.28 -3.72 0.68"}}, "cell 3": {"energy_above_the_free_gas_eV": {"r²SCAN+rVV10": 1.29, "rev-vdW-DF2": 1.29, "PBE0-D3(BJ)": 1.67, "r²SCAN": 1.64}, "r²SCAN+rVV10": {"zero-point_energy_above_the_free_gas's_eV": 0.06, "gas's_wavenumbers_per_cm": [170, 220, 230, 280, 310, 1450], "gas's_bonds_Å": [1.244], "nearest_contacts_Å": "O···Al 2.28, O···O 2.45, O···O 2.50, O···Al 2.54, O···O 2.56, O···O 2.59", "gas's_Bader_charge": -0.3, "gas's_share_of_its_free_spin": 0.87, "from_its_centre_to_the_untouched_film's_nearest_atom_Å": 2.13, "film's_largest_move_Å": "Al 0.59", "film's_strain_energy_eV": 0.4, "film's_bonds_changed": {"broken": {"Al–O": 1}, "made": {"Al–O": 1}}, "gas's_atoms_from_its_centre_Å": "O 0.17 0.59 -0.10; O -0.17 -0.59 0.10", "film's_atoms_within_4_Å_of_that_centre": "O 1.45 -0.77 -1.74; Al -0.27 -1.21 -2.09; O -0.74 0.64 2.30; O -1.81 -0.20 -1.95; O 1.30 -1.24 2.02; N -2.37 1.39 0.44; Al -1.03 2.17 1.48; Al -2.30 -0.06 1.66; Al 2.72 0.15 -0.86; Al -1.89 1.60 -1.51; N 2.67 0.94 0.86; O -2.15 -1.81 1.27; O 0.50 2.92 0.98; O -0.51 2.76 -1.56; Al 0.29 -0.44 3.20; N -0.88 -2.85 -1.39; O 1.99 -2.86 0.04; Al -2.50 -2.52 -0.32; Al 3.05 -0.77 1.69; Al 2.03 2.42 1.73; Al 0.48 -3.65 -0.36; O -0.07 -3.48 1.35; O 2.82 1.27 -2.24; Al 1.78 -0.08 -3.38; Al 1.64 -3.03 1.84; Al 0.05 3.90 -0.40; N 0.05 -0.90 -3.88"}}, "cell 4": {"energy_above_the_free_gas_eV": {"r²SCAN+rVV10": 0.98, "rev-vdW-DF2": 1.22, "PBE0-D3(BJ)": 1.4, "r²SCAN": 1.31}, "r²SCAN+rVV10": {"zero-point_energy_above_the_free_gas's_eV": 0.08, "gas's_wavenumbers_per_cm": [200, 300, 320, 390, 560, 1150], "gas's_bonds_Å": [1.34], "nearest_contacts_Å": "O···Al 1.95, O···Al 2.02, O···Al 2.15, O···O 2.29, O···O 2.35, O···O 2.45", "gas's_Bader_charge": -1.04, "gas's_share_of_its_free_spin": 0.45, "from_its_centre_to_the_untouched_film's_nearest_atom_Å": 2.15, "film's_largest_move_Å": "O 0.38", "film's_strain_energy_eV": 2.68, "film's_bonds_changed": {"broken": {"Al–N": 1}}, "gas's_atoms_from_its_centre_Å": "O -0.53 0.34 0.22; O 0.53 -0.34 -0.22", "film's_atoms_within_4_Å_of_that_centre": "Al -0.38 2.24 0.61; Al 2.31 0.28 0.51; O -1.39 -1.82 -0.95; Al 0.08 -1.57 -1.93; O 1.58 -0.57 1.97; O 1.55 2.00 0.60; O 1.41 -0.37 -2.34; O -0.20 2.57 -1.22; O -1.09 -1.67 2.11; O -2.12 2.07 0.20; Al -1.29 -2.66 0.69; N 2.95 -1.22 -0.48; Al 0.93 -2.27 2.16; Al 1.01 0.70 3.04; Al -2.81 -0.84 -1.48; N -0.33 1.89 2.78; O 0.37 -3.32 0.72; Al 1.49 1.27 -2.92; Al -3.29 0.96 0.82; Al -1.46 2.17 -2.42; O 1.27 -2.86 -1.75; O -2.67 0.72 -2.34; O -0.27 1.25 -3.53; N -3.78 -0.61 0.07; Al 2.09 3.33 -0.47; Al 2.63 -1.78 -2.37"}}, "cell 5": {"energy_above_the_free_gas_eV": {"r²SCAN+rVV10": 0.7, "rev-vdW-DF2": 0.85, "PBE0-D3(BJ)": 0.89, "r²SCAN": 1.02}, "r²SCAN+rVV10": {"zero-point_energy_above_the_free_gas's_eV": 0.05, "gas's_wavenumbers_per_cm": [70, 160, 180, 210, 240, 1560], "gas's_bonds_Å": [1.231], "nearest_contacts_Å": "O···O 2.54, O···O 2.57, O···O 2.65, O···Al 2.71, O···O 2.72, O···O 2.73", "gas's_Bader_charge": -0.11, "gas's_share_of_its_free_spin": 0.96, "from_its_centre_to_the_untouched_film's_nearest_atom_Å": 2.43, "film's_largest_move_Å": "Al 0.79", "film's_strain_energy_eV": 0.41, "part_of_that_which_stays_once_the_film_is_relaxed_without_the_gas_eV": 0.23, "film's_bonds_changed": {"broken": {"Al–O": 1}, "made": {"Al–O": 1}}, "gas's_atoms_from_its_centre_Å": "O -0.30 -0.28 -0.46; O 0.30 0.28 0.46", "film's_atoms_within_4_Å_of_that_centre": "O 1.15 -2.33 -0.11; O -2.17 1.42 0.56; O 2.44 0.18 -1.12; O -0.34 1.77 -2.01; Al -1.13 2.41 -0.51; O -0.27 -1.61 2.44; Al 2.65 -1.33 -0.23; O -2.59 -1.33 0.60; Al -2.98 0.15 -0.38; Al 1.11 -2.31 1.69; O 0.00 3.09 0.61; Al -1.98 -1.19 2.21; N 2.65 -1.27 1.69; N -1.90 -1.65 -2.63; O 1.49 1.77 2.85; N -2.87 1.10 -2.02; N -1.77 0.39 3.25; Al 2.51 0.23 2.84; Al 1.12 2.36 -2.79; Al 3.31 1.73 -0.91; Al 0.62 -3.63 -1.18; Al 1.17 3.18 1.86; Al -2.67 1.79 2.26; O 2.16 2.98 -1.38; O 1.03 -1.22 -3.60; Al 2.65 -0.59 -2.85; Al -0.31 -0.57 3.92"}}}, "notes_on_the_results": {"doubts": ["At cell 1's lowest site, the gas has taken 0.3 of an electron, so it's partly an ion, which semilocal functionals tend to favour.", "At cell 1's lowest site, r²SCAN+rVV10's gap is only 0.17 eV, so another electronic state may be lower.", "At cell 2's lowest site, the gas has taken 0.6 of an electron, so it's partly an ion, which semilocal functionals tend to favour.", "At cell 2's lowest site, some of the gas's spin has passed to the film.", "At cell 3's lowest site, the gas has taken 0.3 of an electron, so it's partly an ion, which semilocal functionals tend to favour.", "At cell 4's lowest site, the gas has taken 1.0 of an electron, so it's partly an ion, which semilocal functionals tend to favour.", "At cell 4's lowest site, some of the gas's spin has passed to the film."]}, "run_times": ["r²SCAN+rVV10 relaxation and vibrations of the free gas, in VASP (2 atoms): 442 s on 16 vCPUs (AMD EPYC).", "single points in r²SCAN+rVV10, then rev-vdW-DF2, then r²SCAN, then PBE0-D3(BJ), in VASP, 15 runs (2 to 114 atoms): 340 to 3,871 s each on 16 vCPUs (AMD EPYC, Intel Xeon).", "r²SCAN+rVV10 relaxation of the film alone, in VASP, 13 runs (112 atoms): 139 to 1,178 s each on 16 vCPUs (AMD EPYC).", "the search for sites and paths with the learned potential PET-MAD-S 1.6, 5 runs (114 atoms): 7,325 to 11,311 s each on 16 vCPUs (AMD EPYC).", "r²SCAN+rVV10 relaxation of the gas at a site, in VASP, 12 runs (114 atoms): 369 to 6,607 s each on 16 vCPUs (AMD EPYC, Intel Xeon).", "r²SCAN+rVV10 search for the saddle at a top, in VASP, 60 runs (114 atoms): 302 to 11,310 s each on 16 vCPUs (AMD EPYC, Intel Xeon).", "r²SCAN+rVV10 relaxations from both sides of the highest top, in VASP, 4 runs (114 atoms): 1,445 to 4,475 s each on 16 vCPUs (AMD EPYC, Intel Xeon).", "single points in r²SCAN+rVV10, in VASP, 9 runs (112 atoms): 174 to 329 s each on 16 vCPUs (AMD EPYC, Intel Xeon).", "r²SCAN+rVV10 vibrations of the gas in the held film, in VASP, 9 runs (114 atoms): 895 to 2,198 s each on 16 vCPUs (AMD EPYC, Intel Xeon)."]}